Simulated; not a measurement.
{"step": "N• + H₂ → N–H + H", "site": "a dangling bond on N, backed by two Si and one Ga", "place": "1.5 Å into the amorphous Si₃N₄ from interface 1, the metal face, (0001), of Al₀.₂₅Ga₀.₇₅N under Si₃N₄", "stack": "Si₃N₄ on the polar faces of Al₀.₂₅Ga₀.₇₅N", "series": ["the step X• + H₂ → X–H + H (X is the site's own atom), at the dangling bonds in a stack of Si₃N₄ on the polar faces of Al₀.₂₅Ga₀.₇₅N", "X• + H₂ → X–H + H (X is the site's own atom), at the dangling bond that H156 leaves in a stack of Si₃N₄ on the polar faces of Al₀.₂₅Ga₀.₇₅N, and in stacks of the same bonding, by the channel's share of Al"], "model": "The clean cell has 292 atoms and is 11.5 × 11.5 Å in the plane. It repeats 12 Å of Al₀.₂₅Ga₀.₇₅N and 11 Å of amorphous Si₃N₄, with no vacuum. In the plane the Al₀.₂₅Ga₀.₇₅N has r²SCAN's lattice constant of GaN (a = 3.184 Å). About a quarter of each plane's cations are Al, at random, but its band edges are an ordered alloy's. The film is one small network of about 3.0 g/cm³, which stands in for the glass. 10% of its atoms are H, which its band edges and permittivity leave out. Interface 1 has ten Ga–N and three Al–N bonds to the film. Interface 2 has seven N–Si bonds to the film, with three threefold N atoms left unbonded to it. Both faces' bonding was chosen by counting electrons, to fill every bond and to offset the crystal's polarisation. In r²SCAN the highest filled level, which lies mostly on N in the film, is 0.5 eV over the channel's valence edge. The cell has one twofold N atom, five fourfold N atoms and one fivefold Si atom. The cell has the bonds of a model of Si₃N₄ on the polar faces of GaN. That is one of 48 networks that were annealed by switching bonds under a model of springs, with 21 H atoms on chosen sorts of site. The learned potential PET-MAD relaxed the lowest, and r²SCAN chose among eight for a low energy, a clean gap, a small field in the channel and a usual density. The cell was aged until 47 anneals and pushes with PET-MAD proposed nothing that r²SCAN put 0.01 eV lower. r²SCAN then relaxed its atoms and its period. A real interface has many local structures, and this is only one.", "method": "Plane-wave PAW DFT in our DFT code, with waves that fade out about a cutoff of 510 eV and end at 561, the one k-point (¼, ¼, ¼) and 0.01 eV of Gaussian smearing. A model of springs sketched routes for this step, with its possible partners and the sides from which they meet. A learned potential followed those, and proposed 2 routes. The meta-GGA r²SCAN took a single point at each one's top, and relaxed the ends of each, with all atoms free in a fixed lattice. It ran a climbing-image nudged elastic band of five inner images on 2 of them, and the one with about the lowest top is given, with a preference for the named bonds and for low ends. The screened hybrid HSE06 then relaxed that route's ends and band again. The values in the double range-separated hybrid HISS and the long-range corrected hybrid LC-ωPBE are single points on HSE06's structures. The values in r²SCAN+rVV10 and the GGA RPBE are single points on r²SCAN's structures. The periodic images of each stage's fitted dipole are removed by this study's own model of layered dielectrics. Every functional's start, top and end were solved with a search for lower electronic states. This is one step at one site of one model, and another mechanism can be lower. The energies have no vibrations, tunnelling or temperature.", "known_errors": "Against 10 measured activation energies of H₂'s reaction with dangling bonds and of the H's loss, with zero-point terms, HSE06 was 0.35 eV off on average (16% of their size). That missed our marks, but beat predicting no change between like cases. The others' mean misses were: HISS 0.36 eV (17%), r²SCAN 0.39 eV (18%). At the Si and Ge of a channel, its barriers counted from H₂ in the gas were on average 0.33 eV too low (21%), and its energies to free an H atom 0.48 eV too high (18%). Some of the measured barriers count from H₂ dissolved in the oxide, which could move that first error by 0.1 eV (6%) either way. Those are all in Si, SiGe, SiC or SiO₂, and no other material's, passivant's or step's energy was checked. In 162 cases drawn at random, a wider search from another seed found a top over 0.1 eV lower in r²SCAN for 11, by up to 1.05 eV (65% of its barrier). In 124 cases, VASP's r²SCAN barrier on the same structures differed by 0.01 eV on average (0.9%). A site alone was relaxed once from the clean stack's structure, with no search for lower forms. ", "notes": ["In HSE06 the step between the relaxed ends differs from its name, as H160–Si201 also breaks.", "In HSE06 and r²SCAN the H that is given off ends bonded to N253, and not as a free atom.", "In HSE06 the path from the start has to climb at least 1.51 eV out of a well past the top, which is more than its barrier. So no rate is given that way.", "In HSE06 the path passes a well of at least 1.51 eV, so it is more than one step, and only one of its tops was climbed.", "In r²SCAN the path passes a well of at least 0.61 eV, so it is more than one step, and only one of its tops was climbed.", "The two paths differ in whether H160–Si201 changes, so some of the functionals' spread may come from that.", "In HSE06, HISS, LC-ωPBE, r²SCAN, r²SCAN+rVV10 and RPBE the start has spin or a change of bonds elsewhere in the stack. Its energy then depends on this thin cell, so no barrier or reaction energy uses it."], "conventions": "The reaction energy is the end's less the start's. Each is this route's own local minimum, with the reactants or the products side by side, and their lowest form can lie well under it. Atoms keep their numbers in the clean stack, but for added ones and the site's own H, which follow those, and z runs across the layers. Each near atom is given in one periodic image, so a bond may cross the cell's edge. An IAO charge is an atom's charge in our DFT code's intrinsic atomic orbitals.", "bonds_in_HSE06": {"broken": ["Ga150–N155", "H160–Si201", "H293–H294"], "formed": ["N155–H293", "N253–H294"]}, "reverse_barrier_eV": {"HSE06": 2.63, "HISS": 2.85, "r²SCAN": 2.32, "r²SCAN+rVV10": 2.32, "RPBE": 2.23}, "paths": {"HSE06": {"distance_along_it_angstrom": [0.0, 1.08, 2.9, 5.13, 6.8, 8.56, 10.61], "uncorrected_energy_eV": [0.0, 0.72, -0.6, -1.88, -0.37, -1.3, -1.91], "lengths_angstrom": {"Ga150–N155": [2.0, 2.1, 2.22, 2.43, 2.06, 2.72, 2.45], "N155–H293": [2.7, 2.37, 2.46, 3.25, 2.27, 1.01, 1.02], "H160–Si201": [1.78, 2.26, 2.21, 2.24, 2.34, 2.02, 2.14], "N253–H294": [3.25, 3.58, 3.39, 3.45, 3.06, 2.79, 1.03], "H293–H294": [0.76, 0.83, 2.06, 2.53, 1.89, 1.85, 2.54]}}, "r²SCAN": {"distance_along_it_angstrom": [0.0, 1.11, 3.51, 5.13, 6.59, 9.13, 11.19], "uncorrected_energy_eV": [0.0, 0.66, -0.45, 0.17, -1.14, -1.04, -1.66], "lengths_angstrom": {"Ga150–N155": [2.0, 2.06, 2.29, 2.08, 2.07, 2.67, 2.42], "N155–H293": [2.7, 2.39, 2.35, 2.36, 3.04, 1.01, 1.03], "N253–H294": [3.25, 3.61, 3.45, 2.63, 3.13, 2.8, 1.03], "H293–H294": [0.76, 0.84, 1.92, 0.99, 2.23, 1.85, 2.53]}}}, "hydrogen's_vibrations_in_r²SCAN": {"moving_atoms_with_all_others_held": ["H293", "H294"], "harmonic_modes_per_cm": {"start": [430, 585, 642, 783, 873, 4099], "top": ["202i", 632, 714, 963, 1133, 2569], "end": [915, 929, 1075, 1108, 3096, 3207]}, "zero_point_energy_to_add_eV": {"barrier": {"H": -0.087, "D": -0.061}, "reverse_barrier": {"H": -0.268, "D": -0.189}, "reaction_energy": {"H": 0.181, "D": 0.128}}}, "rates": {"about": "Estimates as (kT/h) exp(−barrier/kT), with any zero-point term above, and with no entropy or tunnelling. They are for atoms that already lie as at that end, so the supply of a reactant isn't in them. A barrier under 0.15 eV has none, nor has a path with no top between its ends, or an end that is held or that lies over a dip. The isotope ratio is from the harmonic partition functions of the modes above. An error of 0.1 eV is a factor of 18 at 125 °C, and of 6 at 400 °C.", "reverse at 125 °C": {"log10_per_second": {"HSE06": -17.0, "HISS": -19.8, "r²SCAN": -13.1, "r²SCAN+rVV10": -13.1, "RPBE": -11.9}, "spread_in_decades": 7.9, "rate_over_that_with_D_for_every_moving_H": 8.9}, "reverse at 400 °C": {"log10_per_second": {"HSE06": -4.5, "HISS": -6.2, "r²SCAN": -2.2, "r²SCAN+rVV10": -2.2, "RPBE": -1.5}, "spread_in_decades": 4.7, "rate_over_that_with_D_for_every_moving_H": 3.5}}, "electrons_in_HSE06": {"gap of Al₀.₂₅Ga₀.₇₅N, eV": 3.72, "start": {"iao_charges": {"H293": 0.02, "H294": 0.05, "N155": -1.03}, "hirshfeld_spins": {"N278": 0.48, "N272": 0.33}}, "top": {"iao_charges": {"H293": 0.02, "H294": 0.07, "N155": -0.82}, "hirshfeld_spins": {"N155": 0.44, "H159": 0.1, "H293": 0.07}, "localised orbitals over the valence edge of Al₀.₂₅Ga₀.₇₅N": [{"eV": 1.45, "spin": "down", "filling": 0.0, "largest_shares": {"N155": 0.38, "H159": 0.13, "H293": 0.08, "H294": 0.08}}]}, "end": {"iao_charges": {"H293": 0.31, "H294": 0.31, "N155": -0.98}, "hirshfeld_spins": {"Ga150": 0.37, "N135": 0.12, "N155": 0.08}, "localised orbitals over the valence edge of Al₀.₂₅Ga₀.₇₅N": [{"eV": 3.19, "spin": "up", "filling": 1.0, "largest_shares": {"Ga150": 0.33, "N135": 0.12, "N155": 0.08, "H294": 0.06}}]}}, "ends_in_HSE06": {"start": [{"atom": "H293", "bonds_angstrom": {"H294": 0.757}}, {"atom": "H294", "bonds_angstrom": {"H293": 0.757}}, {"atom": "N155", "bonds_angstrom": {"Si215": 1.717, "Si231": 1.754, "Ga150": 1.997}, "bond_angles_degrees": [89.1, 129.0, 130.3]}], "end": [{"atom": "H293", "bonds_angstrom": {"N155": 1.024}}, {"atom": "H294", "bonds_angstrom": {"N253": 1.025}}, {"atom": "N155", "bonds_angstrom": {"H293": 1.024, "Si215": 1.71, "Si231": 1.779}, "bond_angles_degrees": [88.2, 113.7, 118.5]}]}, "near_atoms_in_HSE06_angstrom": {"start": {"H294": [0.59, -0.42, -0.22], "H293": [0.93, 0.23, -0.4], "N155": [-1.75, 0.15, 0.01], "H159": [1.21, 1.89, -0.48], "N242": [0.46, -0.82, 1.95], "Ga150": [-1.08, -0.34, -1.81], "Si231": [-1.79, 1.73, 0.77], "Si194": [0.65, 0.83, 2.47], "Si229": [2.15, -0.82, 1.49], "N280": [-0.6, 1.89, 2.07], "N135": [0.35, -1.63, -2.46], "N129": [-0.55, 1.39, -2.6], "N291": [2.29, 0.87, 1.72], "Al136": [1.21, 1.86, -2.06], "H186": [1.26, 2.76, 0.65], "Ga142": [2.2, -1.27, -1.77], "N240": [2.86, -1.57, 0.2], "Si215": [-3.22, -0.24, 0.79], "N266": [-1.71, 3.05, -0.29], "N253": [-0.21, -3.57, -0.16], "N121": [2.54, 0.55, -2.53], "N278": [-3.47, 1.45, 1.39], "Ga149": [-0.1, -3.47, -2.05], "Si198": [-1.8, -3.96, 0.36], "N289": [-3.65, -1.22, 2.11], "N262": [-1.74, -3.52, 2.06], "N272": [-4.55, 0.18, -0.23], "H160": [4.74, 1.3, -0.29], "Si211": [1.06, -4.55, 0.47], "N275": [0.88, -4.6, 2.22], "Si201": [-5.3, 1.42, 0.74]}, "top, those over 0.1 Å from the start": {"H294": [0.0, 0.0, 0.0], "H293": [0.57, 0.53, -0.28], "H159": [1.22, 1.68, -0.49], "Ga150": [-1.09, -0.35, -1.91], "Si231": [-1.83, 1.81, 0.88], "N278": [-3.4, 1.47, 1.51], "H160": [4.52, 1.19, -0.37], "Si201": [-5.05, 1.43, 0.81]}, "end, those over 0.1 Å from the start": {"H294": [-0.01, -2.57, 0.11], "H293": [-0.97, -0.31, 0.77], "N155": [-1.75, 0.23, 0.37], "H159": [1.12, 1.67, -0.42], "Ga150": [-0.94, -0.45, -1.85], "Si231": [-1.9, 1.87, 1.02], "N280": [-0.59, 1.96, 2.19], "N135": [0.47, -1.75, -2.6], "Al136": [1.19, 1.77, -2.0], "Si215": [-3.33, -0.09, 0.93], "N278": [-3.52, 1.58, 1.58], "Ga149": [-0.07, -3.52, -2.17], "H160": [4.55, 1.24, -0.35], "Si201": [-5.15, 1.48, 0.81]}}, "other_routes_in_r²SCAN": ["Its top lies 0.49 eV under the given one's, and in it N242–H293 also breaks and H293–H294 doesn't change as named."], "run_times": ["r²SCAN relaxation in our DFT code (292 atoms): 58 s on 16 vCPUs (AMD EPYC).", "r²SCAN single point with a search for lower states in our DFT code, 5 runs (291 to 293 atoms): 137 to 592 s each on 16 vCPUs (AMD EPYC, Intel Xeon).", "sketches of the reaction's routes from a model of springs: 4 s on 2 vCPUs (AMD EPYC).", "searches for saddles and their ends with a learned potential, and not DFT (293 atoms): 65 s on one shared H100.", "r²SCAN single point in our DFT code, 2 runs (293 atoms): 85 to 112 s each on 16 vCPUs (AMD EPYC).", "r²SCAN relaxation of a reaction's end in our DFT code, 5 runs (291 to 293 atoms): 141 to 693 s each on 16 vCPUs (AMD EPYC, Intel Xeon).", "r²SCAN elastic band in our DFT code, 2 runs (293 atoms): 3,340 to 4,537 s each on 32 vCPUs (Intel Xeon).", "HSE06 relaxation in our DFT code (292 atoms): 342 s on 16 vCPUs (AMD EPYC).", "HSE06 single point with a search for lower states in our DFT code, 5 runs (291 to 293 atoms): 37 to 44 s each on one H200.", "HSE06 relaxation of a reaction's end in our DFT code, 3 runs (291 to 293 atoms): 27 to 30 s each on one H200.", "HSE06 elastic band in our DFT code (293 atoms): 611 s on one H200.", "HISS single point with a search for lower states in our DFT code, 5 runs (291 to 293 atoms): 49 to 71 s each on one H200.", "RPBE single point with a search for lower states in our DFT code, 5 runs (291 to 293 atoms): 109 to 435 s each on 16 vCPUs (AMD EPYC, Intel Xeon).", "r²SCAN+rVV10 single point with a search for lower states in our DFT code, 5 runs (291 to 293 atoms): 175 to 415 s each on 16 vCPUs (AMD EPYC, Intel Xeon).", "LC-ωPBE single point with a search for lower states in our DFT code, 5 runs (291 to 293 atoms): 71 to 100 s each on one H200.", "r²SCAN displacements of hydrogen in our DFT code, 3 runs (293 atoms): 1,030 to 1,177 s each on 16 vCPUs (Intel Xeon)."]}